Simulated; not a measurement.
{"material": "amorphous B₅₁Si₄₉ oxide", "nominal_atomic_percent": {"B": 18.58, "O": 63.57, "Si": 17.85}, "how_its_cells_were_made": "The learned potential PET-MAD-S 1.6 cooled 6 melts of about 97 atoms (starting temperature 4300 to 4500 K) at 120 K/ps, with its pressure corrected to DFT's, to 45% of their starting temperature, and then to 300 K in a few ps. VASP, in r²SCAN+rVV10 without spin, then relaxed each glass's atoms and volume at 0 K. Springs kept the hot anions from pairing. So fast a quench leaves more disorder than a real glass has, and the composition may really crystallise or unmix.", "caution": "Some of these results are doubtful; see the notes after them.", "cell": "Number 4 of 6. One cell's values scatter about the glass's.", "atoms_in_the_cell": {"B": 18, "O": 63, "Si": 18}, "structure": {"method": "A learned potential's quench, last relaxed in r²SCAN+rVV10 by our DFT code.", "cubic_cell_side_angstrom": 11.171, "positions_angstrom": {"B": [[11.05, 2.06, 2.83], [3.82, 3.29, 7.93], [8.28, 8.56, 4.96], [3.77, 2.93, 5.54], [6.34, 1.86, 0.24], [2.54, 0.69, 10.55], [7.72, 11.13, 7.77], [4.91, 11.14, 11.14], [11.11, 8.86, 7.65], [5.54, 10.36, 8.78], [9.87, 9.02, 3.07], [1.0, 5.61, 2.67], [8.71, 1.03, 0.12], [0.88, 5.09, 5.19], [5.69, 8.55, 0.65], [6.74, 4.97, 2.68], [2.09, 2.76, 9.34], [6.39, 1.47, 3.82]], "O": [[8.11, 1.19, 8.3], [9.43, 8.38, 10.81], [0.02, 9.17, 2.79], [6.55, 10.49, 7.84], [3.1, 7.97, 6.88], [3.57, 5.0, 3.11], [0.48, 5.26, 3.89], [8.51, 10.84, 0.03], [4.99, 7.4, 0.58], [7.6, 3.88, 9.25], [8.21, 7.78, 6.06], [8.93, 9.27, 2.1], [2.56, 9.1, 2.09], [6.23, 5.24, 1.45], [3.49, 11.11, 11.11], [3.71, 5.07, 0.54], [7.2, 9.24, 4.5], [0.39, 4.03, 5.9], [2.71, 3.74, 8.64], [7.57, 5.76, 7.49], [7.69, 1.87, 3.94], [9.05, 3.79, 5.11], [1.92, 8.18, 4.46], [9.92, 2.68, 2.87], [9.26, 6.0, 9.51], [10.16, 1.85, 6.52], [9.48, 8.59, 4.3], [5.71, 2.86, 10.74], [5.49, 2.24, 3.14], [7.71, 1.91, 0.38], [5.67, 10.95, 9.97], [1.22, 0.42, 10.79], [7.94, 8.09, 8.64], [3.55, 2.53, 6.81], [3.66, 0.27, 2.68], [5.59, 0.88, 0.81], [9.66, 4.15, 7.67], [1.77, 5.91, 5.82], [6.13, 5.4, 3.83], [10.61, 8.01, 8.51], [10.69, 0.58, 8.79], [5.98, 0.33, 4.43], [9.97, 1.55, 11.12], [3.3, 2.2, 4.48], [4.89, 9.26, 3.37], [7.91, 4.29, 2.75], [4.48, 9.55, 8.47], [7.01, 8.65, 0.44], [1.15, 6.89, 2.27], [4.95, 9.71, 0.94], [3.31, 2.74, 1.8], [0.44, 9.62, 6.85], [2.91, 1.72, 9.71], [5.74, 7.6, 7.22], [5.11, 3.56, 8.28], [0.76, 2.75, 9.68], [0.94, 1.45, 2.78], [1.4, 4.6, 1.82], [4.86, 9.67, 5.88], [4.12, 6.72, 4.91], [5.67, 5.43, 10.07], [8.84, 10.64, 7.06], [4.46, 4.12, 5.39]], "Si": [[3.88, 1.82, 3.01], [8.48, 9.33, 0.57], [3.92, 9.92, 2.26], [10.11, 3.46, 6.3], [4.54, 8.68, 7.1], [4.59, 5.3, 4.31], [9.29, 7.62, 9.41], [9.62, 0.82, 7.62], [5.15, 5.79, 0.38], [1.4, 8.36, 2.94], [8.6, 3.18, 3.69], [6.02, 3.92, 9.57], [2.69, 7.22, 5.5], [0.05, 1.33, 10.13], [2.99, 4.31, 1.77], [8.53, 4.94, 8.5], [7.31, 7.35, 7.33], [5.75, 9.91, 4.57]]}}, "density": {"method": "The volume that VASP's r²SCAN+rVV10 gave after the learned potential's quench.", "known_error": "It was 4% from the measured density (root mean square) in 45 oxide glasses and dense films.", "g_per_cm3": 2.03}, "thermal_conductivity": {"method": "Calculated by the harmonic theory of Allen and Feldman, in r²SCAN+rVV10 without spin, by our plane-wave PAW DFT code. That relaxed the cell's atoms again at its volume, to 0.003 eV/Å, and found its force constants by perturbation theory, at 500 eV and Γ. They were interpolated to 4×4×4 wavevectors, with the long-ranged forces of the Born charges. A mode's diffusivity sums its couplings to the others by the heat flux, and we gave that sum's delta function a Gaussian's standard deviation of 1.7 meV, which is four spacings of the lower half of the modes. The modes have Bose–Einstein statistics, and the structure is frozen at every temperature. Anharmonicity, the long free paths of sound waves, any electrons' heat and a film's interfaces are left out.", "known_error": "It usually reads low, and it failed its check on films. For about 55 bulk oxide glasses at room temperature, it gave a median 0.8 of the measured value, and 0.65 to 1.1 for eight in ten. About a quarter of those were measured as diffusivities, which we multiplied by our own heat capacities. For 19 oxide and nitride films the median was 0.8 too, but that range was 0.5 to 1.6, and it predicted the changes between one laboratory's films no better than assuming none. In–Zn and In–Ga–Zn oxides read 0.45 to 0.75, and no oxide of Hf or Zr could be checked. Other temperatures are nearly unchecked, and the cold values can be much lower still, as Si₃N₄'s was at 100 K.", "at_300_k_w_per_m_k": 0.655, "along_x_y_and_z_at_300_k_w_per_m_k": [0.703, 0.663, 0.599], "by_temperature_w_per_m_k": {"100 K": 0.33, "150 K": 0.448, "200 K": 0.536, "250 K": 0.603, "300 K": 0.655, "400 K": 0.732, "500 K": 0.784, "600 K": 0.82}}, "dielectric_response": {"method": "Perturbation theory in r²SCAN+rVV10 by our DFT code, on a shifted 2×2×2 mesh, with the ions' part from the harmonic modes at Γ. One soft mode can dominate that part in a cell.", "known_error": "These weren't themselves checked against measurements. In 356 oxide cells both constants were a median 2% above those of a method in VASP, whose static constant erred by about 25% against measured oxides. That one was 1.6 to 1.8 times too high for five of nine films with much La or Zr, and only 0.4 to 0.6 of the four highest measured constants, those of Nb₂O₅, SrTa₂O₆, LaLuO₃ and a bismuth borate.", "electronic_dielectric_constant": 2.13, "static_dielectric_constant": 3.77, "mean_born_charges_e": {"B": 2.15, "O": -1.54, "Si": 3.24}}, "notes_on_the_results": {"caution": ["In this cell, as last relaxed in r²SCAN+rVV10 by our DFT code, boron has only two neighbours within 2 Å at 2 of 18 sites. The learned potential's fast quench often leaves such atoms, which a real glass needn't have. In r²SCAN+rVV10, cells with them typically have a harmonic mode at 1,800 to 2,100 cm⁻¹, which cells without them lack."]}, "run_times": ["r²SCAN+rVV10 relaxation, perturbation theory with a field and Allen–Feldman sums in our DFT code (99 atoms): 385 s on 16 vCPUs (AMD EPYC)."]}